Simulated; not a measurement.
{"material": "CuAu(101) on B-ended HfB₂(0001) (aluminium diboride structure)", "family": "metal films on borides", "design": {"metal": "CuAu(101)", "substrate": "HfB2(0001):B"}, "interface": "CuAu(101) on B-ended HfB₂(0001) (aluminium diboride structure)", "metal_structure": "L1₀", "model": "A clean film on a clean face, at 0 K. It is strained to a common cell with at least six of its atoms to a layer, and never to a smaller one or a multiple of that, even where the two lattices match, so it usually meets the face at many different sites. The work of adhesion is the work to part them, or twice the metal's surface energy if that is less. The contact angle follows from it by the Young–Dupré equation.", "method": "r²SCAN+rVV10 with PAW at 450 eV, in the DFT code. The learned potential PET-MAD searched for the face's reconstruction and the film's placing, and DFT relaxed the lowest that it found, with the ceramic's lower half held and the film's outer layers rigid. There is no dipole correction. Each material's crystal and surface energy, and an insulator's band edges, were calculated once beforehand, and aren't among this design's timed runs.", "check_against_measurements": {"summary": "The work of adhesion was compared with published wetting, mostly read at second hand (Samsonov 1973, Passerone 2006 and 2007, and others). Nearly all is of liquid drops, whose works were divided by 0.78, the median ratio of the liquids' measured tensions to the calculated surface energies. On 18 pairs, changes were 1.21 J/m² off, against 1.36 for predicting none. All 18 were calculated to wet fully, though 13 were measured at over 90°, perhaps on oxidised faces. Each value is then twice the metal's surface energy, whatever the substrate. With one disputed pair, Cu on TiB₂, the method is no better than predicting no change. The height is unchecked. Those pairs are all on TiB₂, ZrB₂ and HfB₂, so the other borides are unchecked, as are films of Sb, Bi and compounds.", "properties": {"work of adhesion": {"bar": "missed, with an error in a change of 1.21 J/m² where at most 0.45 was allowed, and 55% of signs right where 80% were needed", "least_change_taken_as_resolved": "1.3 J/m²"}}}, "warnings": ["The film is perfectly ordered, and none of its elements is let gather at a face. Its contact angle is only formal."], "work_of_adhesion_J_per_m2": 2.81, "work_to_part_J_per_m2": 3.22, "work_to_part_before_sides_relax_J_per_m2": 3.54, "work_to_part_by_PET_MAD_J_per_m2": 2.4, "given_back_as_sides_relax_J_per_m2": {"film": 0.22, "ceramic": 0.1}, "contact_angle_degrees": 0, "metal_surface_energy_J_per_m2": 1.41, "ceramic_surface_energy_mean_of_both_faces_J_per_m2": 4.41, "first_layer_above_highest_ceramic_atom_angstrom": 1.98, "first_layer_to_nearest_ceramic_atom": {"Au–Hf": {"least_angstrom": 3.98, "mean_angstrom": 4.12, "film_atoms": 6, "film_atoms_near_the_least": 6, "near_means_within_angstrom": 0.35}, "Au–B": {"least_angstrom": 2.28, "mean_angstrom": 2.36, "film_atoms": 6, "film_atoms_near_the_least": 6, "near_means_within_angstrom": 0.35}, "Cu–Hf": {"least_angstrom": 3.01, "mean_angstrom": 3.7, "film_atoms": 6, "film_atoms_near_the_least": 1, "near_means_within_angstrom": 0.35}, "Cu–B": {"least_angstrom": 2.05, "mean_angstrom": 2.13, "film_atoms": 6, "film_atoms_near_the_least": 6, "near_means_within_angstrom": 0.35}}, "in_the_top_angstrom_of_a_cell_of_the_bare_face": "2 B", "area_angstrom2": 76.5, "film_principal_strains": [0.0546, -0.0636], "angle_as_laid_between_film_shortest_in_plane_bond_and_face_shortest_repeat_degrees": 13.9, "k_mesh": [3, 3, 1], "crystals": ["CuAu is indexed in P4/mmm, with a = 2.845 Å, c = 3.533 Å, as DFT relaxed it. It started from the Crystallography Open Database's entry 9004223, which PET-MAD relaxed first."], "structure_relaxed_by_PET_MAD": {"cell_angstrom": [[-1.566, 8.138, 0.0], [-9.397, 0.0, 0.0], [0.0, 0.0, 28.439]], "elements": ["Hf", "Hf", "Hf", "Hf", "Hf", "Hf", "Hf", "Hf", "Hf", "B", "B", "B", "B", "B", "B", "B", "B", "B", "B", "B", "B", "B", "B", "B", "B", "B", "B", "Hf", "Hf", "Hf", "Hf", "Hf", "Hf", "Hf", "Hf", "Hf", "B", "B", "B", "B", "B", "B", "B", "B", "B", "B", "B", "B", "B", "B", "B", "B", "B", "B", "Hf", "Hf", "Hf", "Hf", "Hf", "Hf", "Hf", "Hf", "Hf", "B", "B", "B", "B", "B", "B", "B", "B", "B", "B", "B", "B", "B", "B", "B", "B", "B", "B", "Cu", "Cu", "Cu", "Cu", "Cu", "Cu", "Au", "Au", "Au", "Au", "Au", "Au", "Cu", "Cu", "Cu", "Cu", "Cu", "Cu", "Au", "Au", "Au", "Au", "Au", "Au", "Cu", "Cu", "Cu", "Cu", "Cu", "Cu", "Au", "Au", "Au", "Au", "Au", "Au", "Cu", "Cu", "Cu", "Cu", "Cu", "Cu", "Au", "Au", "Au", "Au", "Au", "Au"], "positions_angstrom": [[-6.264, 0.0, 5.5], [-7.831, 2.713, 5.5], [-9.397, 5.426, 5.5], [-3.132, 0.0, 5.5], [-4.698, 2.713, 5.5], [-6.264, 5.426, 5.5], [-9.397, 0.0, 5.5], [-1.566, 2.713, 5.5], [-3.132, 5.426, 5.5], [-6.264, 1.808, 7.176], [-7.83, 4.521, 7.176], [-9.396, 7.234, 7.176], [-3.132, 1.808, 7.176], [-4.698, 4.521, 7.176], [-6.264, 7.234, 7.176], [-9.396, 1.808, 7.176], [-1.566, 4.521, 7.176], [-3.132, 7.234, 7.176], [-4.699, 0.905, 7.176], [-6.265, 3.617, 7.176], [-7.831, 6.33, 7.176], [-1.567, 0.905, 7.176], [-3.133, 3.617, 7.176], [-4.699, 6.33, 7.176], [-7.831, 0.905, 7.176], [-9.398, 3.617, 7.176], [-1.567, 6.33, 7.176], [-6.265, 0.0, 8.914], [-7.831, 2.713, 8.914], [-9.397, 5.425, 8.914], [-3.132, 0.0, 8.914], [-4.698, 2.713, 8.914], [-6.265, 5.425, 8.914], [0.0, 0.0, 8.914], [-1.566, 2.713, 8.914], [-3.132, 5.425, 8.914], [-6.262, 1.807, 10.664], [-7.825, 4.519, 10.659], [-9.393, 7.232, 10.663], [-3.133, 1.806, 10.657], [-4.699, 4.521, 10.66], [-6.263, 7.233, 10.662], [-9.393, 1.806, 10.656], [-1.565, 4.521, 10.652], [-3.133, 7.233, 10.66], [-4.696, 0.904, 10.664], [-6.262, 3.617, 10.661], [-7.826, 6.328, 10.658], [-1.566, 0.904, 10.657], [-3.132, 3.617, 10.662], [-4.699, 6.331, 10.66], [-7.826, 0.904, 10.657], [-9.393, 3.616, 10.66], [-1.564, 6.328, 10.653], [-6.267, -0.002, 12.405], [-7.834, 2.708, 12.407], [-9.39, 5.421, 12.393], [-3.123, 0.008, 12.41], [-4.69, 2.717, 12.404], [-6.26, 5.428, 12.418], [0.004, -0.002, 12.386], [-1.564, 2.716, 12.383], [-3.134, 5.432, 12.397], [-6.271, 1.794, 14.101], [-7.846, 4.512, 14.084], [-9.417, 7.22, 14.132], [-3.112, 1.818, 14.048], [-4.679, 4.509, 14.094], [-6.254, 7.264, 14.091], [-9.405, 1.8, 14.064], [-1.564, 4.53, 14.02], [-3.096, 7.227, 14.116], [-4.688, 0.92, 14.1], [-6.272, 3.592, 14.075], [-7.839, 6.336, 14.081], [-1.546, 0.91, 14.082], [-3.103, 3.623, 14.124], [-4.67, 6.343, 14.094], [-7.844, 0.895, 14.051], [-9.42, 3.619, 14.13], [-1.559, 6.31, 14.033], [-12.35, 12.298, 16.027], [-11.052, 6.828, 16.026], [-15.649, 5.428, 15.41], [-11.687, 9.56, 16.028], [-16.036, 8.215, 16.033], [-16.741, 10.846, 15.984], [-8.56, 6.277, 16.343], [-9.205, 8.942, 16.329], [-13.542, 7.397, 16.286], [-9.879, 11.667, 16.313], [-14.187, 10.14, 16.33], [-14.892, 12.792, 16.371], [-10.169, 12.946, 18.568], [-9.13, 7.493, 18.566], [-13.566, 6.095, 18.565], [-9.656, 10.231, 18.549], [-14.097, 8.773, 18.532], [-14.619, 11.502, 18.583], [-11.112, 5.411, 18.365], [-11.616, 8.132, 18.374], [-16.039, 6.787, 18.38], [-12.158, 10.84, 18.38], [-16.586, 9.501, 18.378], [-17.118, 12.216, 18.321], [-12.977, 12.107, 20.722], [-11.933, 6.682, 20.722], [-16.37, 5.325, 20.722], [-12.455, 9.394, 20.722], [-16.892, 8.038, 20.722], [-17.414, 10.751, 20.722], [-9.453, 6.004, 20.723], [-9.975, 8.716, 20.723], [-14.412, 7.36, 20.723], [-10.497, 11.429, 20.723], [-14.934, 10.073, 20.723], [-15.457, 12.785, 20.723], [-11.231, 12.641, 22.938], [-10.187, 7.215, 22.938], [-14.624, 5.859, 22.938], [-10.709, 9.928, 22.938], [-15.146, 8.572, 22.938], [-15.668, 11.284, 22.938], [-12.144, 5.181, 22.939], [-12.667, 7.894, 22.939], [-17.104, 6.537, 22.939], [-13.189, 10.606, 22.939], [-17.626, 9.25, 22.939], [-18.148, 11.963, 22.939]]}, "structure_relaxed_by_DFT": {"cell_angstrom": [[-1.566, 8.138, 0.0], [-9.397, 0.0, 0.0], [0.0, 0.0, 28.439]], "elements": ["Hf", "Hf", "Hf", "Hf", "Hf", "Hf", "Hf", "Hf", "Hf", "B", "B", "B", "B", "B", "B", "B", "B", "B", "B", "B", "B", "B", "B", "B", "B", "B", "B", "Hf", "Hf", "Hf", "Hf", "Hf", "Hf", "Hf", "Hf", "Hf", "B", "B", "B", "B", "B", "B", "B", "B", "B", "B", "B", "B", "B", "B", "B", "B", "B", "B", "Hf", "Hf", "Hf", "Hf", "Hf", "Hf", "Hf", "Hf", "Hf", "B", "B", "B", "B", "B", "B", "B", "B", "B", "B", "B", "B", "B", "B", "B", "B", "B", "B", "Cu", "Cu", "Cu", "Cu", "Cu", "Cu", "Au", "Au", "Au", "Au", "Au", "Au", "Cu", "Cu", "Cu", "Cu", "Cu", "Cu", "Au", "Au", "Au", "Au", "Au", "Au", "Cu", "Cu", "Cu", "Cu", "Cu", "Cu", "Au", "Au", "Au", "Au", "Au", "Au", "Cu", "Cu", "Cu", "Cu", "Cu", "Cu", "Au", "Au", "Au", "Au", "Au", "Au"], "positions_angstrom": [[-6.264, 0.0, 5.5], [-7.831, 2.713, 5.5], [-9.397, 5.426, 5.5], [-3.132, 0.0, 5.5], [-4.698, 2.713, 5.5], [-6.264, 5.426, 5.5], [-9.397, 0.0, 5.5], [-1.566, 2.713, 5.5], [-3.132, 5.426, 5.5], [-6.264, 1.808, 7.176], [-7.83, 4.521, 7.176], [-9.396, 7.234, 7.176], [-3.132, 1.808, 7.176], [-4.698, 4.521, 7.176], [-6.264, 7.234, 7.176], [-9.396, 1.808, 7.176], [-1.566, 4.521, 7.176], [-3.132, 7.234, 7.176], [-4.699, 0.905, 7.176], [-6.265, 3.617, 7.176], [-7.831, 6.33, 7.176], [-1.567, 0.905, 7.176], [-3.133, 3.617, 7.176], [-4.699, 6.33, 7.176], [-7.831, 0.905, 7.176], [-9.398, 3.617, 7.176], [-1.567, 6.33, 7.176], [-6.265, 0.0, 8.914], [-7.831, 2.713, 8.914], [-9.397, 5.425, 8.914], [-3.132, 0.0, 8.914], [-4.698, 2.713, 8.914], [-6.265, 5.425, 8.914], [0.0, 0.0, 8.914], [-1.566, 2.713, 8.914], [-3.132, 5.425, 8.914], [-6.265, 1.809, 10.65], [-7.828, 4.52, 10.648], [-9.395, 7.233, 10.648], [-3.135, 1.808, 10.647], [-4.702, 4.523, 10.648], [-6.266, 7.234, 10.648], [-9.396, 1.807, 10.643], [-1.567, 4.523, 10.64], [-3.135, 7.236, 10.647], [-4.699, 0.905, 10.65], [-6.264, 3.618, 10.649], [-7.828, 6.329, 10.647], [-1.568, 0.906, 10.644], [-3.134, 3.618, 10.649], [-4.702, 6.332, 10.648], [-7.829, 0.906, 10.646], [-9.395, 3.616, 10.646], [-1.566, 6.329, 10.641], [-6.267, -0.001, 12.382], [-7.835, 2.708, 12.386], [-9.394, 5.42, 12.37], [-3.13, 0.009, 12.387], [-4.698, 2.716, 12.384], [-6.265, 5.427, 12.39], [0.002, -0.004, 12.367], [-1.567, 2.72, 12.366], [-3.137, 5.434, 12.371], [-6.272, 1.798, 14.075], [-7.85, 4.509, 14.071], [-9.419, 7.22, 14.108], [-3.119, 1.821, 14.058], [-4.688, 4.518, 14.075], [-6.262, 7.257, 14.055], [-9.412, 1.801, 14.039], [-1.567, 4.531, 13.999], [-3.107, 7.232, 14.099], [-4.694, 0.918, 14.076], [-6.27, 3.599, 14.054], [-7.844, 6.336, 14.072], [-1.55, 0.913, 14.038], [-3.111, 3.631, 14.106], [-4.682, 6.346, 14.071], [-7.844, 0.896, 14.054], [-9.423, 3.624, 14.102], [-1.566, 6.321, 13.999], [-12.397, 12.202, 15.989], [-11.099, 6.806, 15.984], [-15.666, 5.436, 15.404], [-11.751, 9.511, 15.983], [-16.104, 8.183, 15.971], [-16.784, 10.829, 15.962], [-8.601, 6.264, 16.318], [-9.258, 8.934, 16.327], [-13.594, 7.37, 16.259], [-9.908, 11.66, 16.273], [-14.247, 10.097, 16.33], [-14.898, 12.772, 16.317], [-10.069, 12.97, 18.536], [-9.018, 7.525, 18.549], [-13.463, 6.1, 18.533], [-9.551, 10.264, 18.528], [-13.992, 8.79, 18.526], [-14.516, 11.542, 18.55], [-11.022, 5.406, 18.268], [-11.534, 8.117, 18.284], [-15.942, 6.788, 18.266], [-12.071, 10.832, 18.294], [-16.495, 9.502, 18.286], [-17.047, 12.212, 18.244], [-13.01, 12.111, 20.637], [-11.966, 6.686, 20.637], [-16.403, 5.33, 20.637], [-12.488, 9.399, 20.637], [-16.926, 8.042, 20.637], [-17.448, 10.755, 20.637], [-9.486, 6.008, 20.637], [-10.008, 8.721, 20.637], [-14.446, 7.364, 20.637], [-10.53, 11.433, 20.637], [-14.968, 10.077, 20.637], [-15.49, 12.79, 20.637], [-11.264, 12.645, 22.853], [-10.22, 7.22, 22.853], [-14.658, 5.863, 22.853], [-10.742, 9.932, 22.853], [-15.18, 8.576, 22.853], [-15.702, 11.289, 22.853], [-12.178, 5.185, 22.853], [-12.7, 7.898, 22.853], [-17.137, 6.542, 22.853], [-13.222, 10.611, 22.853], [-17.659, 9.254, 22.853], [-18.182, 11.967, 22.853]]}, "work_of_adhesion_is_capped": "The calculated work to part is larger than the metal's own work of cohesion, so the work of adhesion is the latter. The work to part is the interface's, and a margin of under about 0.1 J/m² doesn't settle which would break first.", "run_times": ["search of a film's placings with PET-MAD (129 atoms): 69 s on 16 vCPUs (Intel Xeon).", "r²SCAN+rVV10 relaxation of a slab, 5 runs (48 to 129 atoms): 68 to 434 s each on 16 vCPUs (AMD EPYC, Intel Xeon)."]}